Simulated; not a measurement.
{"formula": "C26H24CdF2N8O10", "space_group": "P-1", "property": "refractive index and optical absorption", "method": {"name": "r²SCAN+rVV10 by independent particles, moved to HSE06's gap, without excitons, local fields, phonons or spin–orbit coupling", "program": "dft", "known_error": "In our tests on three crystals of molecules or rare-gas atoms the refractive index was 6 to 9% too high, partly because their relaxed cells are denser than the measured ones."}, "notes": ["Local fields, which are strong in a molecule or a molecular ion, would lower the index most along its bonds, and can halve the birefringence, though they hardly changed a carbonate's.", "The onsets rest on HSE06's gap, which is too narrow in such crystals, and leave out excitons, which lower a real edge and so take back much of that error, or reverse it. In our two tests, that gap lay 0.3 and 0.4 eV above the measured edge of absorption.", "Coordinates of k are in the reciprocal axes of the conventional cell.", "The remaining notes are on the crystal's structure and ground state.", "In a crystal of molecules, the gap in r²SCAN+rVV10 was typically 35 to 45% narrower than by G₀W₀ in our tests."], "values": {"refractive_index_at_long_wavelengths": 1.75, "electronic_permittivity": 3.05, "refractive_index_at_589_nm": 1.79, "refractive_index_at_589_nm_by_polarisation": {"at 24° from a": 1.53, "nearly perpendicular to the ac plane": 1.87, "at 23° from c": 1.94}, "birefringence_at_long_wavelengths": 0.362, "birefringence_at_589_nm": 0.411, "abbe_number": 22, "onset_of_direct_absorption_at_1_per_μm_eV": 4.19, "onset_above_band_gap_eV": 0.03, "onset_of_direct_absorption_at_10_per_μm_eV": 4.24, "direct_absorption_at_589_nm_per_μm": 0, "efficiency_of_an_ideal_solar_cell_0.5_μm_thick_by_direct_absorption_percent": 0.0}, "structure": {"cell": {"a": 7.39, "b": 8.153, "c": 12.168, "alpha": 87.89, "beta": 89.06, "gamma": 67.35}, "sites": [["Cd", "1a", 0, 0, 0], ["C", "2i", 0.1043, 0.0439, 0.2488], ["C", "2i", 0.178, 0.2562, 0.5767], ["C", "2i", 0.1827, 0.7624, 0.2309], ["C", "2i", 0.2228, 0.4251, 0.7308], ["C", "2i", 0.2234, 0.5923, 0.193], ["C", "2i", 0.2205, 0.7875, 0.3409], ["C", "2i", 0.2909, 0.0993, 0.6394], ["C", "2i", 0.2992, 0.6459, 0.4162], ["C", "2i", 0.3029, 0.4511, 0.2678], ["C", "2i", 0.3073, 0.2059, 0.9869], ["C", "2i", 0.3399, 0.4777, 0.3771], ["C", "2i", 0.362, 0.1069, 0.7397], ["C", "2i", 0.4115, 0.266, 0.8933], ["O", "2i", 0.1091, 0.2581, 0.4842], ["O", "2i", 0.1485, 0.1935, 0.9647], ["O", "2i", 0.1906, 0.5707, 0.7686], ["O", "2i", 0.276, 0.7597, 0.9337], ["O", "2i", 0.3938, 0.1749, 0.0778], ["N", "2i", 0.1109, 0.9263, 0.1757], ["N", "2i", 0.1529, 0.4105, 0.6287], ["N", "2i", 0.1665, 0.9685, 0.349], ["N", "2i", 0.3313, 0.2664, 0.7844], ["H", "2i", 0.0542, 0.1855, 0.2328], ["H", "2i", 0.0662, 0.5284, 0.59], ["H", "2i", 0.1664, 0.0413, 0.4157], ["H", "2i", 0.1938, 0.5733, 0.1086], ["H", "2i", 0.2596, 0.6931, 0.8727], ["H", "2i", 0.3226, 0.6659, 0.5014], ["H", "2i", 0.3354, 0.3178, 0.2407], ["H", "2i", 0.399, 0.7796, 0.922], ["H", "2i", 0.4053, 0.399, 0.908], ["H", "2i", 0.3999, 0.363, 0.4324], ["H", "2i", 0.4478, -0.0101, 0.7891], ["H", "2i", 0.4354, 0.8245, 0.1066], ["F", "2i", 0.3234, 0.9425, 0.594]], "relaxed_in": "r²SCAN+rVV10", "starting_structure": "a measured one from the Crystallography Open Database"}, "ground_state": {"method": "r²SCAN+rVV10", "program": "dft", "energy_above_hull_meV_per_atom": 199, "magnetic_order": "none"}, "notes_on_the_results": {"notes": ["Every transition is moved up by 0.84 eV, which makes the least direct gap 4.19 eV, as in HSE06. The band gap in HSE06 is 4.17 eV, and without phonons nothing is absorbed between the two.", "The transition across r²SCAN+rVV10's least direct gap, at the zone-boundary point k = (0, 0.5, 0), is forbidden or nearly so: its Kane energy 2|p|²/m is under 0.01 eV. The first transition at that point whose mean Kane energy is 1 eV or more lies 0.10 eV higher. But absorption is strong just above that gap, so the transition across the least direct gap doesn't describe the edge.", "Some polarisation reaches 1 per μm at 4.19 eV, and at 4.31 eV all of them do, a spread of 0.12 eV. The first polarisation lies at 25° from c and the last nearly perpendicular to the ac plane, 88° apart.", "Up to 11 eV, the mean ε₂, smoothed by 0.1 eV, has 5 peaks, of which the lowest in energy and the most prominent are 2.1 at 4.4 eV, 5.1 at 5.3 eV, 4.8 at 6.3 eV and 2.5 at 7.6 eV."]}, "run_times": {"this_property": ["HSE06 single point with band energies (71 atoms, 12 k-points, bands at 7 k-points): 79 s on 32 vCPUs (Intel Xeon).", "r²SCAN+rVV10 single point with independent-particle optics (71 atoms, 32 k-points, 8-point k-mesh for the optics, 298 bands, k·p interpolation between the k-points): 90 s on 16 vCPUs (Intel Xeon).", "r²SCAN+rVV10 single point with independent-particle optics (71 atoms, 32 k-points, 1 k-point for the optics, 98 empty bands): 83 s on 16 vCPUs (Intel Xeon).", "Together these used 88 vCPU-minutes."]}}